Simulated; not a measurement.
{"property": "binding energies and charge levels of a defect pair", "host": "wurtzite AlN", "formula": "AlN", "space_group": "P6_3mc", "defect": "Ge on a site of Al next to Ti on a site of Al", "symbol": "Ge_Al–Ti_Al", "method": "The defects' values and the gaps are calculated by DFT, and not measured. The main ones are the hybrid HSE06's, with PBE0's and r²SCAN's beside them where those were obtained. The program is the DFT code (and for some runs version 0.2.0), a plane-wave PAW code, at 420 eV, with one mean-value k-point in each supercell. In every functional the cell is held at r²SCAN's lattice, and the host's sites and the distances between them are r²SCAN's. At each charge r²SCAN relaxed many starts in the small cell (sites, bonds made or broken, spins and random moves), and the best of those in the main cell. HSE06 then relaxed the best few at the charges that might be stable, with further starts where a carrier might settle on one atom. PBE0, whose gap is wider, relaxed HSE06's lowest states again. Charged cells have Kumagai and Oba's correction (Phys. Rev. B 89, 195205), by our own code, with the static permittivity. Band edges are the perfect crystal's in the same functional, a hybrid's from a coarse mesh plus r²SCAN's change to a fine one, and they aren't shifted to the measured gap. As a check of the size, r²SCAN's lowest structures were relaxed again in the large cell. There is no spin–orbit coupling, dispersion term or vibrational energy. Each run's spin is collinear and fixed. Open shells with no net spin were tried only on dangling bonds in a covalent crystal, or where some moments had turned over by themselves. Holes on separate anions were mostly tried only with parallel spins, so their net spin is undecided.", "known_error": "Against 60 measured levels of pairs, most of them in Si and none a deep one in an oxide, this method's HSE06 missed by 0.09 eV on average and by at most 0.42, so close levels or spins may be in the wrong order, and 14 of the 60 came out metastable or at or beyond a band's edge. Against 18 measured binding energies HSE06 missed by 0.21 eV on average and by at most 0.74, nearly always binding too strongly. Other functionals' values weren't checked against measurements. Levels in wide-gap oxides and nitrides are probably less sure, since they move with the share of exact exchange. The large cell moved about 95% of r²SCAN's levels and bindings by 0.09 eV or less, though it tends to move a layered host's further. Searching 61 defects again, with three times the random moves, found a lower state in HSE06 for 5 of them, by 0.2 to 0.5 eV, and at 7 of 183 stable charges.", "definitions": "The two parts are nearest neighbours of their kinds of site, and an interstitial lies beside its partner or on an atom beside it. A binding energy is the separate parts' energy less the pair's, so it's positive where they attract. At a fixed charge the parts share it in the cheapest way that their counted states allow, which may leave a hole (h⁺) or an electron (e⁻) to the crystal. At a given Fermi level each has its own stable charge, and electrons come and go at that level. A neutral defect is the lowest of its neutral state and its charged ones with their carriers given to the crystal, at the band's edge or self-trapped. Each charge has the lowest sites, shape and spin that were found for it, so a level may join states on unlike sites. Levels are thermodynamic. Stable charges, structures and unlabelled values are HSE06's. A level at or just beyond an edge is of a localised state, and may lie inside the real gap, above all where HSE06's is too narrow. Another functional's values are for the same charges, from its own valence band, and may lie outside its own gap. They're left out where no such state was obtained in it, or its lowest isn't counted. A state isn't counted if a carrier has over 30% of its weight spread on the far half of the atoms, so shallow, hydrogen-like levels are missing, and such a donor or acceptor shows as charged across the gap. Nor is one in which the host breaks down at an extreme charge, by joining its anions with more holes than the parts bring or by further atoms leaving their sites, though most that have a milder charge's shape do count, as do most pairs with v_O at +2. Such states weren't searched in full. A state's energy is its cell's less the perfect cell's, with its electrons exchanged at the valence band's top and no reservoir for its atoms. Its nearest atoms are in Å from its middle. An atom's moment is the spin in its share of the cell, which can be a neighbour's dangling bond's. A small v is a vacancy.", "notes_with_values_in_HSE06_unless_they_name_another_method": [], "band_gap_eV": {"HSE06": 5.6, "PBE0": 6.32, "r2SCAN": 4.88}, "binding_energies": {"at_fixed_charge": [{"reaction": "Ge_Al(+1) + Ti_Al(+1) → Ge_Al–Ti_Al(+2)", "binding_eV": {"HSE06": -0.57, "PBE0": -0.57, "r2SCAN": -0.56, "r2SCAN_in_the_large_cell": -0.55}}, {"reaction": "Ge_Al(+1) + Ti_Al(0) → Ge_Al–Ti_Al(+1)", "binding_eV": {"HSE06": 0.09, "PBE0": 0.09, "r2SCAN": 0.11, "r2SCAN_in_the_large_cell": 0.12}}, {"reaction": "Ge_Al(-1) + Ti_Al(0) → Ge_Al–Ti_Al(-1)", "binding_eV": {"HSE06": 0.8, "PBE0": 0.78, "r2SCAN": 0.87, "r2SCAN_in_the_large_cell": 0.89}}, {"reaction": "Ge_Al(-1) + Ti_Al(-1) → Ge_Al–Ti_Al(-2)", "binding_eV": {"HSE06": 0.23, "PBE0": 0.22, "r2SCAN": 0.46, "r2SCAN_in_the_large_cell": 0.48}}], "by_fermi_level_in_HSE06": [{"fermi_level": "the valence band's top", "reaction": "Ge_Al(+1) + Ti_Al(+1) → Ge_Al–Ti_Al(+2)", "binding_eV": {"HSE06": -0.57}}, {"fermi_level": "mid-gap", "reaction": "Ge_Al(+1) + Ti_Al(+1) → Ge_Al–Ti_Al(+2)", "binding_eV": {"HSE06": -0.57}}, {"fermi_level": "the conduction band's bottom", "reaction": "Ge_Al(-1) + Ti_Al(-1) → Ge_Al–Ti_Al(-2)", "binding_eV": {"HSE06": 0.23}}], "between_neutral_defects_in_HSE06": {"binding_eV": {"HSE06": 0.91}, "with_their_carriers_in_the_crystal": []}, "further_apart_in_r2SCAN": {"charge": 2, "about": "Some pairings beyond nearest neighbours, on the nearest pair's kinds of site, each relaxed once at its spin, with no search. A negative energy means that it's bound more strongly.", "pairings": [{"sites_apart_Å": 4.37, "energy_above_the_nearest_pair_eV": {"r2SCAN": -0.2}}, {"sites_apart_Å": 4.37, "energy_above_the_nearest_pair_eV": {"r2SCAN": -0.17}}]}}, "stable_charges_in_HSE06": [2, 1, -1, -2], "charge_transition_levels": [{"transition": "(+2/+1)", "above_valence_band_eV": {"HSE06": 2.9, "PBE0": 3.27, "r2SCAN": 2.57, "r2SCAN_in_the_large_cell": 2.58}, "below_conduction_band_in_HSE06_eV": 2.7}, {"transition": "(+1/-1)", "above_valence_band_eV": {"HSE06": 4.41, "PBE0": 4.8, "r2SCAN": 3.78, "r2SCAN_in_the_large_cell": 3.77}, "below_conduction_band_in_HSE06_eV": 1.18}, {"transition": "(-1/-2)", "above_valence_band_eV": {"HSE06": 5.52, "PBE0": 5.89, "r2SCAN": 4.8, "r2SCAN_in_the_large_cell": 4.79}, "below_conduction_band_in_HSE06_eV": 0.08}], "levels_of_metastable_charges_between": [{"transition": "(+1/0)", "above_valence_band_eV": {"HSE06": 4.42, "PBE0": 4.8, "r2SCAN": 3.88, "r2SCAN_in_the_large_cell": 3.88}, "below_conduction_band_in_HSE06_eV": 1.18}, {"transition": "(0/-1)", "above_valence_band_eV": {"HSE06": 4.41, "PBE0": 4.81, "r2SCAN": 3.67, "r2SCAN_in_the_large_cell": 3.66}, "below_conduction_band_in_HSE06_eV": 1.19}], "parts_alone": {"Ge_Al": {"stable_charges_in_HSE06": [1, -1], "charge_transition_levels": [{"transition": "(+1/-1)", "above_valence_band_eV": {"HSE06": 4.77, "PBE0": 5.15, "r2SCAN": 4.16, "r2SCAN_in_the_large_cell": 4.16}, "below_conduction_band_in_HSE06_eV": 0.83}], "levels_of_metastable_charges_between": [{"transition": "(+1/0)", "above_valence_band_eV": {"HSE06": 5.24, "PBE0": 5.63, "r2SCAN": 4.56, "r2SCAN_in_the_large_cell": 4.56}, "below_conduction_band_in_HSE06_eV": 0.36}, {"transition": "(0/-1)", "above_valence_band_eV": {"HSE06": 4.3, "PBE0": 4.67, "r2SCAN": 3.76, "r2SCAN_in_the_large_cell": 3.75}, "below_conduction_band_in_HSE06_eV": 1.3}]}, "Ti_Al": {"stable_charges_in_HSE06": [1, 0, -1], "charge_transition_levels": [{"transition": "(+1/0)", "above_valence_band_eV": {"HSE06": 3.56, "PBE0": 3.93, "r2SCAN": 3.25, "r2SCAN_in_the_large_cell": 3.25}, "below_conduction_band_in_HSE06_eV": 2.04}, {"transition": "(0/-1)", "above_valence_band_eV": {"HSE06": 4.95, "PBE0": 5.33, "r2SCAN": 4.4, "r2SCAN_in_the_large_cell": 4.38}, "below_conduction_band_in_HSE06_eV": 0.65}]}}, "states": [{"method": "HSE06", "charge": 2, "stable_for_fermi_levels_eV": [0.0, 2.9], "net_spin_μB": 0, "structure": "One Ti lies on a 4-fold site of Al, with 4 N at 1.89 to 1.95 Å. One Ge lies on a 4-fold site of Al, with 4 N at 1.85 to 1.88 Å. Those two atoms are 3.17 Å apart.", "energy_eV": {"HSE06": -5720.871}, "of_which_Kumagai_Oba_correction_eV": 1.071, "nearest_atoms": ["Ti -0.79 1.37 -0.03", "Ge 0.79 -1.37 0.03", "N 2.32 -2.23 -0.57", "N -0.76 -2.22 -0.57", "N 0.78 -1.33 1.90", "N 0.81 0.41 -0.58", "N -0.78 3.18 -0.58", "N -2.35 0.45 -0.58", "N -0.78 1.36 1.88"]}, {"method": "HSE06", "charge": 1, "stable_for_fermi_levels_eV": [2.9, 4.41], "net_spin_μB": 1, "structure": "One Ti lies on a 4-fold site of Al, with 4 N at 1.95 to 2.10 Å. One Ge lies on a 4-fold site of Al, with 4 N at 1.86 to 1.89 Å. Those two atoms are 3.24 Å apart. Its largest moments, in μB, are 0.86 on Ti.", "energy_eV": {"HSE06": -5717.968}, "of_which_Kumagai_Oba_correction_eV": 0.333, "nearest_atoms": ["Ti 0.00 0.93 -1.33", "Ge 0.00 -0.93 1.33", "N 0.00 0.85 0.78", "N 1.53 -1.82 0.74", "N -1.54 -1.82 0.74", "N 0.00 -0.94 3.21", "N 1.67 1.81 -1.79", "N -1.67 1.81 -1.79", "N 0.00 -1.04 -1.79"], "next_state_found": {"method": "HSE06", "higher_by_eV": {"HSE06": 0.07}, "net_spin_μB": 1, "structure": "One Ti lies on a 4-fold site of Al, with 4 N at 1.96 to 2.05 Å. One Ge lies on a 4-fold site of Al, with 4 N at 1.85 to 1.88 Å. Those two atoms are 3.08 Å apart. Its largest moments, in μB, are 0.86 on Ti."}}, {"method": "HSE06", "charge": 0, "stable_for_fermi_levels_eV": null, "net_spin_μB": 2, "structure": "One Ti lies on a 4-fold site of Al, with 5 N at 2.05 to 2.75 Å. One Ge lies on a 4-fold site of Al, with 4 N at 1.82 to 1.90 Å. Those two atoms are 3.27 Å apart. Its largest moments, in μB, are 1.57 on Ti.", "energy_eV": {"HSE06": -5713.546}, "of_which_Kumagai_Oba_correction_eV": 0}, {"method": "HSE06", "charge": -1, "stable_for_fermi_levels_eV": [4.41, 5.52], "net_spin_μB": 1, "structure": "One Ge lies on a 4-fold site of Al, with 3 N at 1.96 to 1.98 Å and 1 Ti at 2.62 Å. One Ti lies 0.30 Å from a 4-fold site of Al, with 4 N at 1.88 to 2.20 Å and 1 Ge at 2.62 Å. Those two atoms are 2.62 Å apart. Of the host's other atoms, these have drawn together: Al–N from 3.08 to 2.00 Å. Its largest moments, in μB, are 0.84 on Ti.", "energy_eV": {"HSE06": -5709.139}, "of_which_Kumagai_Oba_correction_eV": 0.049, "nearest_atoms": ["Ge 0.60 0.35 -1.11", "Ti -0.60 -0.35 1.11", "N 0.98 0.56 1.60", "N -0.94 -0.54 -1.95", "N 0.74 2.19 -1.81", "N 2.27 -0.45 -1.82", "N -2.42 0.48 0.66", "N -0.80 -2.34 0.66", "N -0.84 -0.49 3.30"], "next_state_found": {"method": "HSE06", "higher_by_eV": {"HSE06": 0.39}, "net_spin_μB": 1, "structure": "One Ti lies 0.31 Å from a 4-fold site of Al, with 4 N at 1.86 to 2.20 Å and 1 Ge at 2.59 Å. One Ge lies 0.31 Å from a 4-fold site of Al, with 4 N at 1.97 to 2.42 Å and 1 Ti at 2.59 Å. Those two atoms are 2.59 Å apart. Its largest moments, in μB, are 0.85 on Ti."}}, {"method": "HSE06", "charge": -2, "stable_for_fermi_levels_eV": [5.52, 5.6], "net_spin_μB": 0, "structure": "One Ge lies on a 4-fold site of Al, with 3 N at 1.98 to 2.06 Å and 1 Ti at 2.40 Å. One Ti lies 0.43 Å from a 4-fold site of Al, with 4 N at 1.88 to 2.35 Å and 1 Ge at 2.40 Å. Those two atoms are 2.40 Å apart. Of the host's other atoms, these have drawn together: Al–N from 3.08 to 1.97 Å.", "energy_eV": {"HSE06": -5703.619}, "of_which_Kumagai_Oba_correction_eV": 0.521, "nearest_atoms": ["Ge 0.56 0.32 -1.02", "Ti -0.56 -0.32 1.02", "N 0.98 0.57 1.64", "N -0.97 -0.56 -1.91", "N 2.30 -0.44 -1.80", "N 0.77 2.22 -1.80", "N -2.46 0.48 0.72", "N -0.81 -2.38 0.71", "N -0.84 -0.48 3.34"], "next_state_found": {"method": "HSE06", "higher_by_eV": {"HSE06": 0.13}, "net_spin_μB": 2, "structure": "One N lies between the sites, with 3 Al at 1.77 to 1.96 Å and 1 Ti at 1.88 Å. One Ti lies 0.37 Å from a 4-fold site of Al, with 4 N at 1.88 to 2.20 Å and 1 Ge at 2.58 Å. One Ge lies on a 4-fold site of Al, with 3 N at 1.96 to 2.01 Å and 1 Ti at 2.58 Å. A 4-fold site of N is empty, 1.02 Å from the N, 1.52 Å from the Ti and 1.79 Å from the Ge. Its largest moments, in μB, are 1.35 on Ti."}}, {"method": "HSE06", "charge": -3, "stable_for_fermi_levels_eV": null, "net_spin_μB": 1, "structure": "One Ge lies 0.56 Å from a 4-fold site of Al, with 3 N at 2.06 to 2.49 Å, 2 Al at 2.61 to 2.63 Å and 1 Ti at 2.66 Å. One Ti lies 0.47 Å from a 4-fold site of Al, with 4 N at 1.90 to 2.42 Å. Those two atoms are 2.66 Å apart. Of the host's other atoms, these have drawn together: Al–N from 3.08 to 1.94 Å. Its largest moments, in μB, are 0.87 on Ti.", "energy_eV": {"HSE06": -5697.654}, "of_which_Kumagai_Oba_correction_eV": 1.333}, {"method": "HSE06", "charge": -4, "stable_for_fermi_levels_eV": null, "net_spin_μB": 0, "structure": "One Ge lies 0.59 Å from a 4-fold site of Al, with 4 N at 2.24 to 2.77 Å, 1 Ti at 2.46 Å and 4 Al at 2.68 to 2.74 Å. One Ti lies 0.54 Å from a 4-fold site of Al, with 5 N at 1.89 to 2.76 Å and 1 Ge at 2.46 Å. Those two atoms are 2.46 Å apart. Of the host's other atoms, these have drawn together: Al–N from 3.08 to 1.92 Å. Its largest moments, in μB, are 0.43 on Ti and -0.15 on Ge.", "energy_eV": {"HSE06": -5691.228}, "of_which_Kumagai_Oba_correction_eV": 2.532}], "search": {"charges_tried": [-4, -3, -2, -1, 0, 1, 2, 3, 4], "r2SCAN_relaxations_in_the_small_cell": 507, "r2SCAN_relaxations_in_the_main_cell": 62, "HSE06_relaxations": 30}, "host_crystal": {"lattice": "relaxed in r²SCAN", "primitive_cell_Å": ["3.1066 0.0000 0.0000", "-1.5533 2.6904 0.0000", "0.0000 0.0000 4.9785"], "atoms_Å": ["Al 0.0000 1.7936 0.0010", "Al 1.5533 0.8968 2.4902", "N 0.0000 1.7936 1.9008", "N 1.5533 0.8968 4.3900"], "static_permittivity_in_r2SCAN_xx_yy_zz": [7.7, 7.7, 9.1], "supercells": {"small": {"atoms": 72, "nearest_image_Å": 9.6}, "main": {"atoms": 160, "nearest_image_Å": 12.4, "matrix": [[-4, 0, 0], [1, -2, 2], [2, 5, 0]], "k_point": [0.188, 0.145, 0.25]}, "large": {"atoms": 320, "nearest_image_Å": 15.9}}}, "run_times": ["search of many r²SCAN relaxations, four at a time, in the small cell, 13 runs (72 atoms): 410 to 1,484 s each on 16 vCPUs (AMD EPYC).", "r²SCAN relaxation, in the main cell, 66 runs: 26 to 273 s each on 8 vCPUs (AMD EPYC, Intel Xeon).", "HSE06 band edges, in the primitive cell (4 atoms): 8 s on 32 vCPUs (AMD EPYC).", "r²SCAN band edges, in the primitive cell, 2 runs (4 atoms): 6 to 10 s each on 32 vCPUs (AMD EPYC).", "HSE06 relaxation, in the main cell, 31 runs: 5 to 23 s each on one H100.", "r²SCAN relaxation, in the large cell: 29 s on 32 vCPUs (AMD EPYC).", "r²SCAN relaxation, in the large cell, 5 runs: 5 to 7 s each on one H100.", "PBE0 relaxation, in the main cell, 6 runs: 4 to 8 s each on one H100.", "PBE0 band edges, in the primitive cell (4 atoms): 9 s on 32 vCPUs (AMD EPYC)."]}